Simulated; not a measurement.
{"film": "amorphous Ga₂O₃", "defect": "one added H", "method": "Plane-wave PAW DFT in VASP 6.6.1, with the potentials In_d, Ga_d_GW, Zn, O and H, at 450 eV, in a periodic amorphous cell of about 72 metal atoms, made self-consistent at the one k-point (¼, ¼, ¼). Each run begins with a rough one in PBEsol, which in a charged cell gives a BRMIX warning, as it starts from neutral atoms. Every run is a single point at a structure that r²SCAN relaxed in our DFT code, in a cell that a learned potential had quenched. A defect's structure is a minimum from a search about one site. It needn't be the lowest there, nor its charge the stable one. The cell has one defect for about 100 O, and a uniform background cancels any charge. Its O are matched to the perfect film's by the least movement, which also names any vacant site, and a distance from the defect is from the nearest of that site and its H. r²SCAN and LAK are meta-GGAs, and HSE06 is a screened hybrid. A shift is a core electron's binding energy, as XPS sees it, less its element's mean in the perfect cell. An initial-state shift has no hole, and is that of the depth of r²SCAN's 1s level, for the metals too. A shift with the hole comes from the cost in total energy of taking an electron from one atom's O 1s, In 3d, Ga 2p or Zn 2p shell and out of the cell, while the valence electrons relax, without spin, and the atoms and the other core electrons are held. That cost less the 1s level's depth is set against its mean over eight O, or two atoms of that metal, drawn at random from the perfect cell, and the difference is added to the initial-state shift. A defect's cell is aligned with the perfect one on the levels of the half of the atoms that lie furthest from the defect. The atoms described are any hydroxyl's O, the nearest metal to any H on metal and, where electrons are trapped, the nearby metal or pair of metals whose spheres gain most s electrons in r²SCAN. Beside an H, those must also match the metals that hold the electrons in our DFT code. If that leaves no O or no metal, the most changed one is added, which is that within 4 Å whose 1s level the defect moves most, up or down. In, Ga and Zn count as bonded to O within 2.65, 2.35 and 2.5 Å, and to H within 2.45, 2.2 and 2.25, and H to O within 1.3.", "film's_making": "The film is modelled by 8 cubic, periodic and stoichiometric cells of 180 atoms, with no surface and no hydrogen of their own. A learned potential cooled each from a melt, at 10 K/ps from 1,900 to 700 K, at no pressure. r²SCAN relaxed the cells to zero pressure, though a cube keeps a shear stress of about 1 GPa, and aged them: it put a vacancy (neutral, and +2) or a proton at each O, or a hydride beside each metal atom, relaxed, undid that and relaxed again, and kept any form that was over 0.04 eV lower with no O–O or metal–metal bond. A wider search can still find lower ones. A sputtered or ALD film isn't made so, and its structure may differ.", "known_errors": "An initial-state shift can have the wrong sign beside a defect: in our first 450 or so defects, r²SCAN's hole added 0.4 to 1.0 eV at a hydroxyl, and took 0.3 to 1.0 eV from a metal with trapped electrons, 0.2 ± 0.1 from a hydride's metal and 0.1 ± 0.2 from an O beside a vacancy. Beside a charged defect that was alone, with no free carriers, the shifts would be roughly 0.2 eV higher for each positive charge and lower for each negative one, which can be 100% of them, and that isn't added. The few drawn atoms leave the zero of the shifts with a hole unsure by about 0.04 eV, or 8% of a shift of 0.5 eV. In five defects' cells, a cutoff of 600 eV or four k-points moved r²SCAN's shifts by at most 0.01 eV, or 2% of their mean size. Between gases, such shifts were within about 5% of those of PySCF with all electrons, though each metal had only two or three gases. No larger cell was tried, and no second code has repeated a film.", "lab_check": "Against hydroxyls' measured O 1s shifts in eight crystalline hydroxides and oxyhydroxides, r²SCAN's were 14% (0.16 eV) off on average, mostly too small, which passes our bar of 25%. LAK's and HSE06's were 12% off. In amorphous InGaZnO₄, ZnGa₂O₄ and ZnAl₂O₄, seven separations of O 1s from a metal's line, less the same in that metal's own oxide, were 92% (0.23 eV) off in r²SCAN, which misses that bar, though the sources themselves scatter by 0.1 to 0.3 eV. The shifts of metal–metal bonds in GaSe and InSe had the right sign and were 33% too small, but are too few for a test. No shift at a vacancy or a hydride was checked.", "series": "XPS shifts: added H atoms in amorphous Ga₂O₃", "cell": {"name": "cell 2, site 114", "atoms_with_no_defect": "Ga72 O108", "side_Å": 12.88, "film's_density_g/cm³": 5.26}, "charge": "+1", "hydrogen_is": "a hydroxyl", "atoms_within_4_Å_of_the_defect_or_described_below,_by_their_numbers_in_this_cell,_xyz_in_Å": "H 180: 0.00 0.00 0.00; O 76: -0.25 -0.49 0.80; O 165: -1.76 -0.29 -1.36; O 157: 0.82 0.25 -2.10; Ga 63: -1.99 -1.17 0.24; Ga 15: 1.33 -1.19 1.50; O 171: 2.48 0.00 0.48; Ga 57: 0.42 2.00 -1.86; Ga 37: -0.44 -1.10 -2.58; O 98: -0.50 -2.51 -1.41; O 159: -1.33 2.28 -1.57; O 135: 1.60 2.68 -0.55; Ga 28: 2.47 1.83 0.89; O 129: -3.05 -0.10 1.44; O 112: 1.79 -2.83 0.52; O 121: 1.61 -0.23 3.15; O 175: 1.35 2.42 2.24; Ga 47: -3.01 0.93 -1.92; O 137: -2.10 -2.69 1.42; Ga 56: 0.82 -3.61 -0.85; O 114: 0.70 -2.58 2.79; Ga 41: 0.58 1.37 3.69; Ga 42: 3.90 -0.66 -0.51", "atoms": [{"line": "O 1s of atom 76", "is": "a hydroxyl's O", "neighbours_(and_how_many_O_each_metal_has)": "Ga at 1.86 Å (5 O), Ga at 1.95 Å (5 O); H at 0.970 Å", "from_the_defect_Å": 0.97, "in_the_perfect_film": "Ga at 1.78 Å (5 O), Ga at 1.78 Å (4 O)", "moved_from_there_Å": 0.4, "initial-state_shift_in_r²SCAN_eV": 1.09, "of_which_the_change_from_the_perfect_film_eV": 2.17, "shift_with_the_hole_eV": {"r²SCAN": 1.88, "LAK": 2.01, "HSE06": 1.89}}, {"line": "Ga 2p of atom 15", "is": "the most changed metal within 4 Å", "neighbours": "O at 1.86, 1.93, 1.95, 1.96 and 2.00 Å; nearest metal Ga at 2.81 Å", "from_the_defect_Å": 2.33, "in_the_perfect_film": "O at 1.78, 1.95, 1.97, 2.00 and 2.06 Å; nearest metal Ga at 2.86 Å", "moved_from_there_Å": 0.1, "initial-state_shift_in_r²SCAN_eV": 0.54, "of_which_the_change_from_the_perfect_film_eV": 0.64, "shift_with_the_hole_eV": {"r²SCAN": 0.54, "LAK": 0.57, "HSE06": 0.58}}], "other_atoms_within_4_Å": {"columns": "the atom (and its neighbours), its distance from the defect in Å, its initial-state shift in r²SCAN, and the change in that from the perfect film, in eV", "rows": ["O 165 (Ga3) 2.25 -0.48 -0.02", "O 157 (Ga3) 2.26 0.43 0.16", "Ga 63 (5 O, was 4 O) 2.32 0.26 0.53", "O 171 (Ga3) 2.53 0.82 0.30", "Ga 57 (4 O) 2.77 -0.06 0.12", "Ga 37 (5 O) 2.84 -0.12 0.08", "O 98 (Ga3) 2.92 0.46 0.20", "O 159 (Ga3) 3.07 -0.37 0.10", "O 135 (Ga3) 3.17 0.59 0.07", "Ga 28 (4 O) 3.20 0.40 0.14", "O 129 (Ga3) 3.38 0.41 0.10", "O 112 (Ga3) 3.39 0.43 0.13", "O 121 (Ga3) 3.54 0.12 0.27", "O 175 (Ga3) 3.56 0.39 0.09", "Ga 47 (5 O) 3.69 -0.48 0.04", "O 137 (Ga3) 3.69 0.30 -0.11", "Ga 56 (4 O) 3.80 0.38 0.19", "O 114 (Ga4) 3.86 0.24 0.19", "Ga 41 (5 O) 3.98 0.23 0.07", "Ga 42 (4 O) 3.99 0.64 0.13"]}, "initial-state_shifts_in_r²SCAN_of_the_cell's_107_O_other_than_a_hydroxyl's": {"mean_change_from_the_perfect_film_of_the_12_within_4_Å_eV": 0.12, "greatest_eV": {"here": 0.97, "at_the_same_sites_in_the_perfect_film": 0.86}, "number_over_+0.8_eV": {"here": 3, "at_the_same_sites_in_the_perfect_film": 2}}, "rough_addition_to_the_shifts_beside_the_defect_if_it_were_alone,_with_no_background_or_free_carriers,_as_a_point_charge_in_the_film's_calculated_static_permittivity_eV": 0.23, "mean_seconds_for_one_hole_on_16_vCPUs,_with_the_last_two_starting_from_r²SCAN's_orbitals": {"the start in PBEsol": 154, "r²SCAN": 202, "LAK": 208, "HSE06": 1587}, "run_times": ["r²SCAN ground state, with core levels and field gradients, in VASP, 2 runs (180 to 181 atoms): 594 to 606 s each on 16 vCPUs (AMD EPYC, Intel Xeon).", "single points with a core hole in r²SCAN, then LAK, then HSE06, in VASP, 2 runs (181 atoms): 2,094 to 2,208 s each on 16 vCPUs (AMD EPYC, Intel Xeon).", "LAK ground state, with core levels and field gradients, in VASP (181 atoms): 872 s on 16 vCPUs (AMD EPYC).", "HSE06 ground state, with core levels and field gradients, in VASP (181 atoms): 2,578 s on 16 vCPUs (Intel Xeon)."]}